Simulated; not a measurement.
{"formula": "Cu2CdGeSe2S2", "space_group": "C2", "property": "point defect", "of": {"defect": "S on Se's site"}, "method": {"name": "HSE06 supercell at one k-point, with the atoms held where r²SCAN left them after a search in PBEsol, and corrected for its size", "program": "VASP 6.6.1, with our DFT code for the band gap and the permittivities, and pydefect 0.10.1 for the correction", "known_error": "This sort of defect wasn't checked systematically, but donors' levels deeper than 0.1 eV were 0.3 eV from measured ones on average, and anion vacancies' 0.5 eV."}, "notes": ["Charges from +2 to −2 were calculated, in a supercell of 48 atoms whose images lie 10.4 Å apart. There, at one mean-value k-point, away from Γ, VASP relaxed 15 defect structures with PBEsol, and then, with r²SCAN, the best at each charge that the defect held. A relaxation stops, often at its first step in the second functional, once it is predicted to gain under 4 meV more in the first or 8 meV in the second, and that gain is counted. One that runs out of steps may have up to 50 meV left. The size correction (after Kumagai and Oba) uses a static permittivity of 11.2 to 11.5 by axis, from our DFT code's perturbation theory with r²SCAN. That functional gives this crystal a direct gap of only 0.44 eV, so the permittivity is a rough one, from a coarse k-mesh that avoids the points of high symmetry.", "VASP then ran HSE06 on one of the defect's structures and on the perfect cell, with the atoms held. Those are the states that were stable in r²SCAN or might become so, and the hybrid hasn't tested any other charge. The valence-band top is the perfect cell's highest level, moved by r²SCAN's step from its k-point to the true top, and the gap of 1.2 eV is HSE06's by our DFT code.", "An electron that might trap itself beside it wasn't sought. Only the nearest neighbours are listed, so longer bonds may be left out.", "The remaining notes are on the crystal's structure and ground state.", "r²SCAN puts Cu's and Ag's filled d levels too high, so such a compound's gap is typically 0.6 to 1.1 eV too narrow, and can close."], "values": {"host_band_gap_eV": 1.2, "stable_charges": [0], "transition_levels": []}, "structure": {"cell": {"a": 12.092, "b": 5.626, "c": 5.64, "beta": 117.02}, "sites": [["Cu", "4c", 0.2505, 0, 0.2798], ["Cd", "2a", 0, 0.4955, 0], ["Ge", "2b", 0, 0.015, 0.5], ["Se", "4c", 0.1381, 0.7775, 0.8663], ["S", "4c", 0.1313, 0.2344, 0.4021]], "relaxed_in": "r²SCAN", "starting_structure": "a calculated one from the Open Quantum Materials Database"}, "ground_state": {"method": "r²SCAN", "program": "our DFT code", "energy_above_hull_meV_per_atom": 12, "magnetic_order": "none"}, "notes_on_the_results": {"notes": ["The defect is neutral at every Fermi level, with no level found in the gap. No positive state was found to be stable in the gap. No negative state was found to be stable in the gap.", "Counting from the valence-band top, the study from r²SCAN's energies, in the same gap, has no level in the gap.", "At a charge of 0, it has 1 Ge at 2.28 Å, 2 Cu at 2.30 Å and 1 Cd at 2.57 Å, where Se had 1 Ge at 2.39 Å, 2 Cu at 2.44 Å and 1 Cd at 2.65 Å."]}, "run_times": {"this_property": ["Our DFT code, r²SCAN single point (8 atoms, 60 k-points): 11 s on 4 vCPUs (Intel Xeon 6975P-C).", "Our DFT code, HSE06 single point with band energies (8 atoms, 5×5×5 k-mesh, bands at 2 k-points): 2.0 min on 16 vCPUs (AMD EPYC).", "Our DFT code, r²SCAN single point with band energies (8 atoms, 5×5×5 k-mesh, bands at 4 k-points): 14 s on 4 vCPUs (AMD EPYC).", "Our DFT code, r²SCAN DFPT permittivity and Born charges with their ground state (8 atoms, 48 k-points): 1.8 min on 16 vCPUs (AMD EPYC).", "Our DFT code, r²SCAN DFPT Γ-point phonons with their ground state (8 atoms, 48 k-points): 12 min on 16 vCPUs (AMD EPYC).", "pydefect, finite-size charge corrections, 12 runs: 2 to 3 s each on 4 vCPUs (Intel Xeon), summing to 27 s.", "Its runs, timed or not, include those on the perfect crystal, and the semilocal search for the defect's structures."]}}